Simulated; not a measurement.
{"series": "A metal's adatom takes a ligand from the terrace and desorbs (the metal and its face: Ta on Ta(110); the element that it takes: Cl; its other ligands, which are O atoms: 0; the atoms of that element on the cell's terrace: 1)", "what_changes": "the atoms of that element that it already has", "about": "These values are gathered from the members' own records, and the series may have further members that aren't given here. A pair of members is compared in the methods that have both. The methods disagree on it if two put it in opposite orders, each by more than any stated margin, and it's otherwise too close to tell if one is within that margin. Signs are counted likewise. A percentage is null where the mean size is within the margin. Agreement between methods doesn't show that they're right.", "quantities": [{"quantity": "the barrier to the ligand's uptake, from the lowest earlier minimum, in eV"}, {"quantity": "the reaction energy of the ligand's uptake, to the lowest adsorbed product found, in eV", "methods_and_checks": ["Plane-wave PAW DFT on slabs in the DFT code, with no zero-point terms. A learned potential proposed the structures, r²SCAN+rVV10 converged them, and any other method is a single point on those. This sort of step hasn't been checked against measurements. In a related check of 14 measured bonds of H, O, Cl and I atoms to metals, r²SCAN+rVV10 overbound by a mean 12% (28% in the four with a halogen), where RPBE erred by 5%. RPBE has no dispersion term, so can put a state that dispersion binds, as it does a large adsorbed molecule, far too high. The methods' agreement is therefore also counted without it."]}, {"quantity": "the desorption energy of the lowest adsorbed product found, in eV", "methods_and_checks": ["Plane-wave PAW DFT on slabs in the DFT code, with no zero-point terms. A learned potential proposed the structures, r²SCAN+rVV10 converged them, and any other method is a single point on those. This sort of step hasn't been checked against measurements. In a related check of 14 measured bonds of H, O, Cl and I atoms to metals, r²SCAN+rVV10 overbound by a mean 12% (28% in the four with a halogen), where RPBE erred by 5%. RPBE has no dispersion term, so can put a state that dispersion binds, as it does a large adsorbed molecule, far too high. The methods' agreement is therefore also counted without it."]}, {"quantity": "the reaction energy, to the product in the gas, in eV", "methods_and_checks": ["Plane-wave PAW DFT on slabs in the DFT code, with no zero-point terms. A learned potential proposed the structures, r²SCAN+rVV10 converged them, and any other method is a single point on those. This sort of step hasn't been checked against measurements. In a related check of 14 measured bonds of H, O, Cl and I atoms to metals, r²SCAN+rVV10 overbound by a mean 12% (28% in the four with a halogen), where RPBE erred by 5%. RPBE has no dispersion term, so can put a state that dispersion binds, as it does a large adsorbed molecule, far too high. The methods' agreement is therefore also counted without it."], "agreement": {"margin": 0.03, "all methods but RPBE": {"on_each_pair's_order": {"agree": 8, "disagree": 2}}, "all methods": {"on_each_pair's_order": {"agree": 7, "disagree": 3}}, "rev-vdW-DF2 against r²SCAN+rVV10": {"on_each_pair's_order": {"agree": 8, "disagree": 2}, "mean_difference": -0.5, "mean_absolute_difference_as_percent_of_the_mean_size": 7.9}, "RPBE against r²SCAN+rVV10": {"on_each_pair's_order": {"agree": 7, "disagree": 3}, "mean_difference": -2.21, "mean_absolute_difference_as_percent_of_the_mean_size": 35.0}}}]}